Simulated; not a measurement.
{"formula": "RbCuVTe3", "space_group": "P2_1/m", "property": "band gap", "method": {"name": "HSE06, without phonons or spin–orbit coupling", "program": "dft", "known_error": "In our tests HSE06 gave no result for about one crystal in 500."}, "notes": ["The remaining notes are on the crystal's structure and ground state.", "r²SCAN+rVV10 can choose the wrong magnetic order, or give one to a crystal that really has none."], "caution": "The crystal's structure or ground state is in some doubt; see the notes after the results.", "values": {"band_gap_eV": null}, "structure": {"cell": {"a": 9.45, "b": 3.973, "c": 10.46, "beta": 117.58}, "sites": [["Rb", "2e", 0.018, 0.25, 0.2585], ["Cu", "2e", 0.5183, 0.25, 0.5982], ["V", "2e", 0.4691, 0.25, 0.1642], ["Te", "2e", 0.3375, 0.25, 0.8647], ["Te", "2e", 0.6766, 0.25, 0.4477], ["Te", "2e", 0.7403, 0.25, 0.8563]], "relaxed_in": "r²SCAN+rVV10", "starting_structure": "a calculated one from the Alexandria database"}, "ground_state": {"method": "r²SCAN+rVV10", "program": "dft", "energy_above_hull_meV_per_atom": 16, "band_gap_eV": 0.22, "band_gap_with_spin_orbit_eV": 0.19, "magnetic_order": "antiferromagnetic"}, "notes_on_the_results": {"notes": ["HSE06 gave no result. It could not be settled whether the bands cross in HSE06.", "The remaining notes are on the crystal's structure and ground state.", "A non-collinear magnetic order, of which none was calculated, is likely to be lower.", "In its magnetic order, a distortion strains the crystal by up to 0.3% and shifts atoms by up to 0.05 Å, which is averaged out in the structure that is given.", "The ground state's band edges weren't searched for again with spin–orbit coupling, so its gap with that may be too wide.", "Calculated moments can open a gap as narrow as this crystal's in one that is really a metal, as r²SCAN's do in TaSe₂, though a real gap may also be wider."]}, "run_times": {"this_property": ["HSE06 single point with band energies, 3 runs (48 atoms, 4 k-points, spin-polarised): from 3.4 min (bands at 3 k-points) to 9.0 min (bands at 7 k-points) on 32 vCPUs (Intel Xeon), summing to 18 min.", "PBEsol+U single point, 2 runs (48 atoms, 4 k-points, spin-polarised): 30 to 62 s each on 16 vCPUs (Intel Xeon).", "PBEsol+U search for the lowest filling of the orbitals (48 atoms, 4 k-points, spin-polarised, light settings): 16 min on 16 vCPUs (Intel Xeon).", "Together these used 14 vCPU-hours."]}}